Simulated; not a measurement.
{"formula": "Ti3Rh2In3", "space_group": "P-62m", "property": "dilute substitutional solute", "of": {"solute": "Nb"}, "method": {"name": "r²SCAN supercell, relaxed in a fixed cell and corrected for its strain", "program": "dft", "known_error": "In pure non-magnetic metals, plain r²SCAN missed 22 measured heats of solution by 0.13 eV on average and up to 0.5, 32 changes of volume by 0.6 Å³ and up to 3.8, with transition metals' the worst, and 18 bindings with a vacancy by 0.07 eV and up to 0.2, and all three heats at saturation were 0.3 to 0.7 eV too high; no compound was checked."}, "notes": ["One atom of Nb took the place of one of Ti or Rh or In in a supercell of 48 atoms that repeats every 9.5 Å, and the atoms were relaxed in the fixed cell. Each of three unlike sites was calculated."], "values": {"replaces": "Ti", "heat_of_solution_from_its_element_eV": 0.39, "chemical_potential_of_the_replaced_atom_for_that_heat_from_its_element_eV": -0.44, "heat_of_solution_at_saturation_eV": 0.44, "change_of_volume_Å3_per_solute_atom": 1.9, "solute_moment_μB": 0.2}, "structure": {"cell": {"a": 7.276, "c": 3.069}, "sites": [["Ti", "3f", 0.4189, 0, 0], ["Rh", "2d", "1/3", "2/3", 0.5], ["In", "3g", 0.7635, 0, 0.5]], "relaxed_in": "r²SCAN", "starting_structure": "a calculated one from the Materials Project"}, "ground_state": {"method": "r²SCAN", "program": "dft", "energy_above_hull_meV_per_atom": 0, "magnetic_order": "none"}, "notes_on_the_results": {"notes": ["Its heat of solution on Ti is 0.39 eV, counted from bcc Nb (space group Im-3m). That is for the growth of the host that favours the solute most, with a chemical potential, counted from the element at 0 K, of −0.44 eV for Ti, in equilibrium with solid Ti₂In₅ from the Materials Project and solid Ti₂Rh₃In₂ from Alexandria. The heat would be 1.24 eV on Rh and 1.28 eV on In, in the growth that favours each. So those differences needn't be site preferences. The Nb prefers the site of Ti to that of Rh by 0.90 eV where the host is grown poorest in Ti, the site of Ti to that of Rh by 0.79 eV where it is poorest in Rh, and the site of Ti to that of In by 0.79 eV where it is poorest in In. At saturation the heat on Ti is 0.44 eV, with chemical potentials, counted from the elements at 0 K, of −0.05 eV for Nb and −0.44 eV for Ti, in equilibrium with solid Ti₂In₅ from the Materials Project, solid Ti₂Rh₃In₂ from Alexandria and solid Nb₃In from Alexandria. That heat depends on how stable solid Ti₂Rh₃In₂ and solid Nb₃In really are, for which only a predicted structure was used. The higher the heat at saturation, the less dissolves.", "With the Nb on Ti, relaxing moves the nearest atoms: 4 Rh by 0.04 Å outwards; 6 In by 0.01 Å outwards on average; 2 Ti by 0.02 Å inwards. The Nb ends 0.07 Å off the site, and as nearest neighbours has 4 Rh at 2.72 Å, 6 In at 2.99 to 3.03 Å and 2 Ti at 3.04 Å. By the cell's stress and the host's bulk modulus, each atom of Nb would swell the crystal by 1.9 Å³, or 11% of a mean atom's volume. The Nb has a moment of 0.24 μB. A real solute's may fluctuate or be screened, which this calculation can't show, and its size and heat depend on it. The cell has a net moment of 0.87 μB, along the solute's. The host's largest moments, up to 0.19 μB, are on 2 Ti at 3.1 Å from the solute's site.", "On Rh the Nb would change the volume by +7.5 Å³, has next to no moment, and has 6 Ti at 2.69 Å, 3 In at 2.88 Å and 2 Rh at 3.14 Å. On In it would change the volume by −0.8 Å³, has next to no moment, and has 4 In at 2.86 to 3.04 Å, 6 Ti at 2.92 to 3.01 Å and 2 Rh at 3.00 Å.", "No site between the atoms was calculated. Each cell was relaxed again after the Nb had been pushed 0.3 Å off its place, so that no symmetry could hold it. That gained no more than 0.02 eV. A lower form may still have been missed. Zero-point motion and the entropy of vibrations are left out."]}, "run_times": {"this_property": ["Choice of a supercell: 3 s on 16 vCPUs (AMD EPYC).", "r²SCAN single point, 9 runs: from 29 s (8 atoms, 1,050 k-points) to 4.6 min (48 atoms, 175 k-points, spin-polarised) on 16 vCPUs (AMD EPYC), summing to 14 min.", "r²SCAN relaxation in a fixed cell, 10 runs (48 atoms, 3×3×3 k-mesh): from 34 s (5 steps) to 17 min (spin-polarised, 8 steps) on 16 vCPUs (AMD EPYC), summing to 27 min.", "Together these used 11 vCPU-hours.", "Its runs, timed or not, include those on the perfect crystal, but not any shared ones behind its elements' energies and its competing phases."]}}